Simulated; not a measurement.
{"formula": "C26H32N4NiO4P2S4", "space_group": "P-1", "property": "orbital make-up of the electronic states", "method": {"name": "r²SCAN+rVV10, with Löwdin's projections of the states", "program": "our DFT code", "known_error": "In our tests on 61 crystals, our DFT code and VASP agreed within 0.05 eV on a centre and 1 point on a share nine times in ten, but another choice of orbitals often changes a share by 10 to 60% of itself, and typically moves a centre by 0.1 eV, or by 0.3 for an early metal's d and 0.7 for a metal's p."}, "notes": ["Our DFT code projects the states on free atoms' orbitals, made orthogonal by Löwdin's method, and our own script averages over energy, so counts and shares are approximate.", "A shell's centre is the mean energy of the middle 80% of its filled states, over all its element's atoms, and its marks are the means around their 10% and 90% points. Its count includes its share of the bonds, so a formally empty shell has one too.", "Energies are from the valence-band top, and states are counted down to −12 eV. A shell may have gaps between its marks, so its centre is a mean and needn't be a level. Weight in a distant band can pull a mark far out, and the centre too.", "The shares of the highest filled and the lowest empty state are means over any states that are degenerate with them. Those within 0.3 eV can differ, since a flatter band nearby can outweigh that state.", "The rest of the states lies in shells that aren't named, such as most elements' outer s, or in no orbital, as between the atoms. Most metals' empty p shells aren't projected on, so their neighbours' counts and shares take in part of that weight.", "The remaining notes are on the crystal's structure and ground state.", "Without a U, the gap in r²SCAN+rVV10 of a compound with moments on an open d shell can be several times too narrow.", "r²SCAN+rVV10 can choose the wrong magnetic order, or give one to a crystal that really has none."], "caution": "Some of these results are doubtful; see the notes after them.", "values": {"filled_shells": {"N 2p": {"electrons_per_atom": 3.9, "centre_eV": -5.67, "lower_mark_eV": -10.5, "upper_mark_eV": -1.0}, "H 1s": {"electrons_per_atom": 0.6, "centre_eV": -6.62, "lower_mark_eV": -10.3, "upper_mark_eV": -3.8}, "Ni 3d": {"electrons_per_atom": 8.4, "centre_eV": -1.83, "lower_mark_eV": -4.0, "upper_mark_eV": -0.5}, "C 2p": {"electrons_per_atom": 2.8, "centre_eV": -5.85, "lower_mark_eV": -10.2, "upper_mark_eV": -2.0}, "P 3p": {"electrons_per_atom": 1.7, "centre_eV": -5.76, "lower_mark_eV": -9.3, "upper_mark_eV": -3.2}, "O 2p": {"electrons_per_atom": 4.3, "centre_eV": -5.5, "lower_mark_eV": -8.9, "upper_mark_eV": -2.3}, "S 3p": {"electrons_per_atom": 4.6, "centre_eV": -2.26, "lower_mark_eV": -5.5, "upper_mark_eV": -0.7}}, "shares_within_0.3_eV_of_the_valence_band_top_percent": {"S 3p": 52, "Ni 3d": 26, "N 2p": 9, "C 2p": 4, "H 1s": 1, "O 2p": 1, "P 3p": 1, "the rest": 5}, "shares_within_0.3_eV_of_the_conduction_band_bottom_percent": {"Ni 3d": 64, "S 3p": 20, "C 2p": 4, "P 3p": 2, "N 2p": 1, "H 1s": 1, "the rest": 7}, "shares_of_the_highest_filled_state_percent": {"S 3p": 68, "Ni 3d": 21, "C 2p": 3, "N 2p": 2, "O 2p": 2, "P 3p": 1, "the rest": 3}, "shares_of_the_lowest_empty_state_percent": {"Ni 3d": 66, "S 3p": 22, "C 2p": 5, "P 3p": 1, "O 2p": 1, "the rest": 5}, "other_spins_edge_below_the_valence_band_top_eV": 0.47, "other_spins_edge_above_the_conduction_band_bottom_eV": 0.68, "top_and_bottom_have_opposite_spins": true}, "structure": {"cell": {"a": 8.142, "b": 10.134, "c": 10.84, "alpha": 63.61, "beta": 84.86, "gamma": 72.06}, "sites": [["N", "2i", 0.0577, 0.1216, 0.0927], ["N", "2i", 0.178, 0.3951, 0.2447], ["H", "2i", 0.0413, 0.8997, 0.3941], ["H", "2i", 0.1253, 0.551, 0.8721], ["H", "2i", 0.0977, 0.1078, 0.4668], ["H", "2i", 0.0961, 0.5003, 0.2273], ["H", "2i", 0.1443, 0.4668, 0.5003], ["H", "2i", 0.1841, 0.718, 0.9613], ["H", "2i", 0.1642, 0.9584, 0.6392], ["H", "2i", 0.2696, 0.6718, 0.4505], ["H", "2i", 0.2986, 0.3698, 0.2825], ["H", "2i", 0.3069, -0.0229, 0.1566], ["H", "2i", 0.3028, 0.8693, 0.4853], ["H", "2i", 0.3908, 0.1312, 0.2479], ["H", "2i", 0.3946, 0.2157, 0.9068], ["H", "2i", 0.4771, 0.5743, 0.1435], ["H", "2i", 0.487, 0.1207, 0.4933], ["H", "2i", 0.4856, 0.7757, 0.4182], ["Ni", "1a", 0, 0, 0], ["C", "2i", 0.0257, 0.655, 0.8632], ["C", "2i", 0.0585, 0.748, 0.9133], ["C", "2i", 0.0927, 0.0793, 0.5763], ["C", "2i", 0.1392, 0.3057, 0.197], ["C", "2i", 0.2138, 0.0819, 0.1529], ["C", "2i", 0.2237, 0.4578, 0.5805], ["C", "2i", 0.2572, 0.328, 0.7083], ["C", "2i", 0.2599, 0.1677, 0.2055], ["C", "2i", 0.2956, 0.5751, 0.5518], ["C", "2i", 0.3657, 0.317, 0.8078], ["C", "2i", 0.402, 0.5636, 0.6523], ["C", "2i", 0.438, 0.4338, 0.7802], ["C", "2i", 0.4407, 0.8074, 0.5021], ["P", "2i", 0.1578, 0.1802, 0.7446], ["O", "2i", 0.1701, 0.1784, 0.596], ["O", "2i", 0.4761, 0.6741, 0.6325], ["S", "2i", 0.0918, 0.7583, 0.2136], ["S", "2i", 0.2879, 0.9787, 0.8939]], "relaxed_in": "r²SCAN+rVV10", "starting_structure": "a measured one from the Crystallography Open Database"}, "ground_state": {"method": "r²SCAN+rVV10", "program": "our DFT code", "energy_above_hull_meV_per_atom": 200, "magnetic_order": "ferromagnetic", "kind_of_order_is_decided_in_this_method": false}, "notes_on_the_results": {"notes": ["What a shell has below the lowest energy that is counted, as in the 2s bands of N, O and F, is left out, so its count can be short. That limit may run through a band here, so the marks and centres of N 2p, H 1s and C 2p may depend on it.", "The remaining notes are on the crystal's structure and ground state.", "Its volume ends 6% smaller than in the measured structure from which it began. The calculation leaves out thermal and zero-point expansion.", "The magnetic order is undecided, since the lowest states are too close to rank with confidence. The spins lie 8.1 Å or more apart and hardly couple, so they would be paramagnetic at all but the lowest temperatures."]}, "run_times": {"this_property": ["Our DFT code, r²SCAN+rVV10 single point with density of states (73 atoms, 36 k-points, 294-point k-mesh for the density of states, spin-polarised): 18 min on 16 vCPUs (Intel Xeon)."]}}